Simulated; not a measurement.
{"what": "The passage of one W atom through monolayer 1H-MoS₂ with a vacancy of one Mo and three of its S neighbours (cut from the upper face).", "series": ["Metals through monolayer 1H-MoS₂ with a vacancy of one Mo and three of its S neighbours (cut from the upper face) (the metal changes)", "W through openings in monolayer 1H-MoS₂ (the opening changes)"], "method": "Plane-wave PAW DFT in our DFT code, with a smooth cutoff about 450 eV, Gaussian smearing of 0.01 eV, a dipole correction and a search for lower electronic states at each minimum and top. Structures, and every value that names no other method, are from r²SCAN+rVV10 on Γ alone, at its own lattice constant. The values of HSE06+rVV10, rev-vdW-DF2, RPBE are single points at those structures, and not their own minima or saddles. HSE06's rVV10 has our DFT code's own fitted damping. RPBE has no dispersion. Each value under energies includes the change that r²SCAN+rVV10 gave on a Γ-centred 3×3 k-mesh. The periodic cell is neutral, with one guest, and the sheet free-standing, with no substrate, metal film or field. Energies are static, with no zero-point or thermal terms, and with collinear spin and no spin–orbit coupling.", "search": "The learned potential PET-MAD-S 1.6 proposed the structures: it dropped the atom on up to ten spots of each face (or of one, where they're alike) and put it at 16 random places in the sheet, all within 2.4 Å of the defect's middle, and relaxed 1 way through, of which 1 had its minima relaxed in DFT. The minima and tops given here were then relaxed in r²SCAN+rVV10, with every atom free and the cell fixed, the tops by a climbing elastic band. The atom was also dropped into the widest channel in r²SCAN+rVV10 itself. The path is the lowest over all those hops, which may be joined through copies by symmetry. Hops that looked far lower than the highest weren't climbed. No path was tried on which the atom stays behind in place of one of the sheet's, so a lower route may exist.", "lab_check": "The barriers are unchecked, as we found no measured one for a metal's passage through a known opening. Against related measurements, mostly on supported sheets or bulk crystals, r²SCAN+rVV10 missed two of our marks. Taking a top under the free atom's energy plus 0.3 eV as passable, it gave 4 of 5 reported outcomes (3 of them inferred with DFT's help), but not the only one that was blocked, Au at bilayer silica. For K on graphene it gave a binding 46% (0.46 eV) stronger, and a height just over 7% lower, than those on graphite, against marks of 25% and 7%. It met our marks on 6 bond lengths in graphene's holes (1.2% off on average; 4 are EXAFS fits of N-doped carbon powders) and on adatoms' sites and magnetism (5 of 6 right, but not Co's site).", "known_errors": "The search can miss a lower path or minimum. A second one, with other random starts and twice the effort, moved 5 of 58 random cases' barriers by over 0.1 eV: one down by 0.4 eV (53%), and four up by 8 to 14%. Another learned potential led DFT to a barrier over 0.1 eV lower in 2 of 27 (by 4 to 5%), and to such a deeper minimum in 1 of 28 (by 7% of its binding). Cells about twice as large moved 10 barriers by 0.05 eV on average (1.5% of their mean, but 45% of the smallest), and their binding energies by up to 7%, though the cases that depend most on the k-mesh weren't among them. In 4 cases VASP, on the same structures, differed by up to 0.02 eV in the barrier (at most 8%) and up to 0.13 eV in the binding energy (29% of that one).", "definitions": "A minimum counts if the guest has pulled none of the sheet's atoms from its place and lies within 3.2 Å of the defect's axis, or else only where no other was found. A landing is the lowest such one that an atom dropped from that side relaxed into, which can lie within the sheet, or at which the proposed paths stopped at over 2.1 Å from the middle on that side, if the way from there has the same top. A barrier is the path's top over that landing, so it leaves out the energy to get away again afterwards. The binding energy is the free atom's and the empty sheet's, less that of the deepest minimum that counts, which needn't lie on the path. A height is over the sheet's middle plane, as that lies about the atom. The solid metal is bcc W.", "empty_sheet": {"cell": "Mo26S51", "unstrained_lattice_constant_A": 3.172, "faces_are_alike": false, "widest_straight_channel_radius_to_the_nuclei_A": 1.73, "cell_moment_muB": {"r²SCAN+rVV10": 0.0, "HSE06+rVV10": 0.0, "rev-vdW-DF2": 0.0, "RPBE": 0.0}, "highest_filled_and_lowest_empty_level_from_the_upper_vacuum_eV": {"r²SCAN+rVV10": [-5.88, -4.88], "HSE06+rVV10": [-6.18, -4.74]}, "about": "This is the lowest form that was found from starts near the plain cut. One whose atoms have hopped to other sites could be lower.", "largest_move_as_the_opening_relaxed_A": 2.43, "rebuilt": "Its lowest form that was found, which is used here, has moved one S from a height of -1.6 to 0.8 Å."}, "free_atom_moment_muB": {"r²SCAN+rVV10": 6.0, "HSE06+rVV10": 6.0, "rev-vdW-DF2": 6.0, "RPBE": 6.0}, "outcome": "In r²SCAN+rVV10 the opening holds the atom 7.1 eV more tightly than the perfect sheet does, so getting away costs more than passing.", "energies": {"barrier_from_above_eV": {"r²SCAN+rVV10": 0.12, "HSE06+rVV10": 0.19, "rev-vdW-DF2": 0.09, "RPBE": 0.12}, "barrier_from_below_eV": {"r²SCAN+rVV10": 0.48, "HSE06+rVV10": 0.59, "rev-vdW-DF2": 0.45, "RPBE": 0.37}, "binding_energy_eV": {"r²SCAN+rVV10": 9.04, "HSE06+rVV10": 9.09, "rev-vdW-DF2": 9.56, "RPBE": 8.49}, "top_over_the_free_atom_eV": {"r²SCAN+rVV10": -8.56, "HSE06+rVV10": -8.49, "rev-vdW-DF2": -9.1, "RPBE": -8.12}, "deepest_minimum_over_the_solid_metal_eV": {"r²SCAN+rVV10": -0.68}, "top_over_the_solid_metal_eV": {"r²SCAN+rVV10": -0.2}, "deepest_minimum_over_an_adatom_on_the_perfect_sheet_eV": {"r²SCAN+rVV10": -7.11, "HSE06+rVV10": -7.25, "rev-vdW-DF2": -7.42, "RPBE": -7.19}, "top_over_an_adatom_on_the_perfect_sheet_eV": {"r²SCAN+rVV10": -6.63, "HSE06+rVV10": -6.66, "rev-vdW-DF2": -6.97, "RPBE": -6.82}}, "agreement": {"barrier_from_above": "The 4 functionals span 0.10 eV (83% of r²SCAN+rVV10's value), and agree on the sign.", "binding_energy": "The 4 functionals span 1.07 eV (12% of r²SCAN+rVV10's value), and agree on the sign.", "top_over_the_free_atom": "The 4 functionals span 0.98 eV (11% of r²SCAN+rVV10's value), and agree on the sign."}, "landing_from_above": {"height_A": -0.04, "nearest_neighbours_A": {"S": [2.33, 2.33, 2.37, 2.41], "Mo": [2.84, 2.84, 3.15, 3.15, 3.23, 3.23]}, "guest_hirshfeld_moment_muB": 0.0, "guest_bader_charge_e": 1.13, "sheet_bonds_opened": ["Mo–S from 2.48 to 3.78 Å"], "largest_move_of_a_sheet_atom_A": 1.41, "cell_moment_muB": {"r²SCAN+rVV10": 0.0, "HSE06+rVV10": 0.0, "rev-vdW-DF2": 0.0, "RPBE": 0.0}, "highest_filled_and_lowest_empty_level_from_the_upper_vacuum_eV": {"r²SCAN+rVV10": [-5.83, -5.32], "HSE06+rVV10": [-6.1, -5.24]}}, "landing_from_below": {"height_A": -0.15, "nearest_neighbours_A": {"S": [2.32, 2.32, 2.32], "Mo": [2.97, 2.97, 3.1, 3.1, 3.11, 3.11]}, "guest_hirshfeld_moment_muB": 0.0, "guest_bader_charge_e": 0.89, "largest_move_of_a_sheet_atom_A": 0.71, "cell_moment_muB": {"r²SCAN+rVV10": 0.0, "HSE06+rVV10": 0.0, "rev-vdW-DF2": 0.0, "RPBE": 0.0}, "highest_filled_and_lowest_empty_level_from_the_upper_vacuum_eV": {"r²SCAN+rVV10": [-6.0, -5.13], "HSE06+rVV10": [-6.28, -5.0]}}, "top_of_the_path": {"height_A": -0.02, "nearest_neighbours_A": {"S": [2.34, 2.34, 2.35, 2.83], "Mo": [2.82, 2.82, 3.13, 3.13, 3.24, 3.24]}, "guest_hirshfeld_moment_muB": 0.0, "guest_bader_charge_e": 1.0, "sheet_bonds_opened": ["Mo–S from 2.48 to 3.19 Å"], "largest_move_of_a_sheet_atom_A": 0.85, "cell_moment_muB": {"r²SCAN+rVV10": 0.0, "HSE06+rVV10": 0.0, "rev-vdW-DF2": 0.0, "RPBE": 0.0}, "highest_filled_and_lowest_empty_level_from_the_upper_vacuum_eV": {"r²SCAN+rVV10": [-5.91, -5.28], "HSE06+rVV10": [-6.14, -5.21]}, "energy_of_bending_the_sheet_alone_eV": 2.45}, "path": {"about": "From above to below, in r²SCAN+rVV10, without the finer mesh. Energies count from the landing from above, and the images' include the smearing's entropy.", "steps": [{"minimum_eV": 0.0, "height_A": -0.04, "nearest_neighbours_A": {"S": [2.33, 2.33, 2.37, 2.41], "Mo": [2.84, 2.84, 3.15, 3.15, 3.23, 3.23]}}, {"hop": "climbed", "top_eV": 0.13, "images_height_A": [-0.04, -0.02, -0.08, -0.14, -0.15], "images_eV": [0.0, 0.13, 0.01, -0.25, -0.33], "images_cell_moment_muB": [0, 0, 0, 0, 0]}, {"minimum_eV": -0.33, "height_A": -0.15, "nearest_neighbours_A": {"S": [2.32, 2.32, 2.32], "Mo": [2.97, 2.97, 3.1, 3.1, 3.11, 3.11]}}], "crosses_this_far_from_the_axis_A": 0.3}, "structures": {"about": "Cartesian positions in Å, from r²SCAN+rVV10, of the guest and of 24 of the sheet's atoms about its way.", "cell": [[14.276, 8.242, 0.0], [-14.276, 8.242, 0.0], [0.0, 0.0, 17.0]], "empty": ["Mo 3.17 0.05 -0.02", "S -3.02 1.74 1.44", "S -3.20 1.85 -1.69", "S 1.18 -0.68 0.83", "Mo -1.60 2.76 -0.19", "S 0.07 1.60 -1.20", "S -1.56 4.50 1.46", "S -1.61 4.60 -1.66", "Mo 1.65 2.79 -0.08", "S 3.13 1.86 1.53", "S 3.20 1.80 -1.61", "S 1.57 4.56 1.51", "S 1.64 4.57 -1.62", "Mo -1.59 -2.82 -0.08", "S -0.04 -3.64 1.53", "S 0.04 -3.67 -1.61", "Mo 1.54 -2.77 -0.02", "S 3.09 -3.64 1.54", "S -3.16 -3.64 1.51", "S -3.14 -3.70 -1.62", "S -4.68 -0.89 1.46", "S -4.79 -0.90 -1.66", "Mo -3.19 0.00 -0.19", "S -1.35 -0.86 -1.20"], "landing_from_above": ["W -0.22 0.13 -0.02", "Mo 3.01 0.00 0.03", "S -1.80 1.04 1.56", "S -3.16 1.82 -1.63", "S 1.30 -0.75 1.56", "Mo -1.46 2.68 -0.20", "S 0.09 1.72 -1.70", "S -1.55 4.43 1.43", "S -1.59 4.58 -1.69", "Mo 1.55 2.73 -0.10", "S 3.07 1.86 1.52", "S 3.14 1.78 -1.59", "S 1.53 4.53 1.47", "S 1.60 4.56 -1.64", "Mo -1.59 -2.71 -0.10", "S -0.07 -3.58 1.52", "S 0.03 -3.60 -1.59", "Mo 1.50 -2.61 0.03", "S 3.05 -3.59 1.58", "S -3.16 -3.59 1.47", "S -3.15 -3.67 -1.64", "S -4.61 -0.88 1.43", "S -4.76 -0.91 -1.69", "Mo -3.05 -0.08 -0.20", "S -1.44 -0.94 -1.70"], "landing_from_below": ["W -0.07 0.04 -0.16", "Mo 3.04 0.01 0.01", "S -2.94 1.70 1.45", "S -3.15 1.82 -1.68", "S 1.33 -0.77 1.52", "Mo -1.50 2.65 -0.17", "S 0.09 1.73 -1.74", "S -1.53 4.44 1.44", "S -1.59 4.54 -1.65", "Mo 1.53 2.70 -0.10", "S 3.09 1.84 1.52", "S 3.14 1.79 -1.58", "S 1.54 4.50 1.48", "S 1.61 4.54 -1.63", "Mo -1.57 -2.68 -0.10", "S -0.05 -3.59 1.51", "S 0.02 -3.61 -1.58", "Mo 1.51 -2.64 0.01", "S 3.08 -3.61 1.57", "S -3.13 -3.58 1.48", "S -3.13 -3.66 -1.63", "S -4.61 -0.90 1.44", "S -4.73 -0.90 -1.65", "Mo -3.04 -0.03 -0.17", "S -1.46 -0.94 -1.74"], "top_of_the_path": ["W -0.24 0.14 -0.03", "Mo 3.00 0.01 0.04", "S -2.28 1.32 1.53", "S -3.15 1.82 -1.68", "S 1.26 -0.73 1.56", "Mo -1.45 2.67 -0.22", "S 0.10 1.71 -1.73", "S -1.53 4.44 1.42", "S -1.59 4.58 -1.69", "Mo 1.54 2.72 -0.12", "S 3.06 1.86 1.52", "S 3.14 1.77 -1.59", "S 1.53 4.52 1.46", "S 1.61 4.56 -1.65", "Mo -1.58 -2.69 -0.12", "S -0.07 -3.58 1.52", "S 0.04 -3.60 -1.59", "Mo 1.49 -2.60 0.04", "S 3.05 -3.59 1.59", "S -3.15 -3.59 1.46", "S -3.14 -3.67 -1.65", "S -4.61 -0.90 1.42", "S -4.77 -0.91 -1.69", "Mo -3.04 -0.08 -0.22", "S -1.43 -0.94 -1.73"]}, "run_times": ["relaxation with r²SCAN+rVV10 in our DFT code (3 atoms): 6 s on 8 vCPUs (AMD EPYC).", "starting structures, relaxed by the learned potential PET-MAD-S 1.6 (77 atoms): 66 s on 4 vCPUs (AMD EPYC).", "r²SCAN+rVV10 relaxations in our DFT code, with searches for lower electronic states, 32 runs (77 to 78 atoms): 94 to 1,406 s each on 16 vCPUs (AMD EPYC, Intel Xeon).", "a search for resting places and paths, by the learned potential PET-MAD-S 1.6 (78 atoms): 491 s on 8 vCPUs (AMD EPYC).", "r²SCAN+rVV10 climbing elastic band in our DFT code, with a search for lower electronic states at its top, 3 runs (78 atoms): 276 to 1,486 s each on 16 vCPUs (AMD EPYC, Intel Xeon).", "single points in our DFT code, with searches for lower electronic states, by r²SCAN+rVV10, rev-vdW-DF2, RPBE, 5 runs (1 to 78 atoms): 36 to 1,090 s each on 16 vCPUs (AMD EPYC, Intel Xeon).", "HSE06+rVV10 single point in our DFT code, started from r²SCAN+rVV10's, with searches for lower electronic states, 5 runs (1 to 78 atoms): 16 to 110 s each on one H200.", "single points in our DFT code, with searches for lower electronic states, by r²SCAN+rVV10 (77 atoms): 399 s on 16 vCPUs (AMD EPYC).", "r²SCAN+rVV10 relaxation of the solid metal in our DFT code (1 atoms): 9 s on 8 vCPUs (AMD EPYC)."]}